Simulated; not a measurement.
{"formula": "Ag(C14H14N4)(NO3)", "space_group": "P2/c", "property": "a calculation that gave no result", "of": {"calculation": "a search for hops corrected by DFT", "settings": {"ion": "Ag", "by": "interstitial", "directions": 1}}, "method": {"name": "a search for hops corrected by DFT, for the crystal as relaxed in r²SCAN+rVV10", "program": "UPET 0.3.1, and the DFT code"}, "notes": ["The remaining notes are on the crystal's structure and ground state.", "r²SCAN+rVV10 puts Cu's and Ag's filled d levels too high, so such a compound's gap is typically 0.6 to 1.1 eV too narrow, and can close."], "structure": {"cell": {"a": 6.353, "b": 7.897, "c": 14.896, "beta": 103.48}, "sites": [["Ag", "2e", 0, 0.1823, 0.25], ["C", "4g", 0.078, 0.2303, 0.5859], ["C", "4g", 0.0982, 0.3022, 0.9762], ["C", "4g", 0.1041, 0.2878, 0.0703], ["C", "4g", 0.2207, 0.1444, 0.458], ["C", "4g", 0.2394, 0.1516, 0.5523], ["C", "4g", 0.2692, 0.4055, 0.8466], ["C", "4g", 0.2732, 0.393, 0.9469], ["O", "2f", 0.5, 0.231, 0.25], ["O", "4g", 0.3482, 0.008, 0.7716], ["N", "2f", 0.5, 0.0734, 0.25], ["N", "4g", 0.05, 0.2108, 0.3975], ["N", "4g", 0.4194, 0.4574, 0.0137], ["H", "4g", 0.0918, 0.2351, 0.6597], ["H", "4g", 0.1157, 0.4612, 0.8098], ["H", "4g", 0.2395, 0.3393, 0.1209], ["H", "4g", 0.2814, 0.2794, 0.8177], ["H", "4g", 0.3422, 0.0856, 0.4279], ["H", "4g", 0.3799, 0.0989, 0.5996], ["H", "4g", 0.4006, 0.4847, 0.8356]], "relaxed_in": "r²SCAN+rVV10", "starting_structure": "a measured one from the Crystallography Open Database"}, "ground_state": {"method": "r²SCAN+rVV10", "program": "dft", "energy_above_hull_meV_per_atom": 362, "magnetic_order": "none"}, "notes_on_the_results": {"notes": ["No barrier is given for interstitial Ag, since one candidate hop's saddle wasn't reached or wasn't sought, and the learned potential's rough energy halfway along it, 0.51 eV in this supercell, leaves open that this hop gives a lower path, once 0.05 eV is allowed for that energy's error. The search ran in the learned potential PET-OMat, in a supercell of 148 atoms that repeats every 10.1 Å, with the crystal's lattice held. The interstitial is made by adding Ag⁺, against a uniform background charge. As the potential relaxes it, without DFT, the interstitial can rest in several forms. Form A is at (0.56, 0.32, 0.16), with 1 O at 2.21 Å, 1 N at 2.22 Å and 2 H at 2.23 to 2.26 Å. Form B, which is 0.19 eV higher, is at (0.36, 0.64, 0.16), with 1 N at 2.25 Å, 1 O at 2.32 Å, 3 C at 2.52 to 2.90 Å and 4 H at 2.41 to 2.60 Å (1 atom of O has moved 1.1 Å). Form C, which is 0.29 eV higher, is at (0.29, 0.55, 0.14), with 1 N at 2.29 Å, 2 C at 2.33 to 2.65 Å and 3 H at 2.24 to 2.55 Å. Form D, which is 0.31 eV higher, is at (0.04, 0.07, 0.83), with 2 O at 2.28 to 2.53 Å, 1 C at 2.29 Å and 3 H at 2.44 to 2.71 Å. Form E, which is 0.42 eV higher, is at (0.00, 0.08, 0.75), with 2 O at 2.22 Å, 2 C at 2.86 to 3.14 Å, 4 N at 3.16 to 3.37 Å, 2 H at 2.35 to 2.44 Å, 2 more H at 2.77 to 2.80 Å and 1 Ag at 2.70 Å. Form F is 0.68 eV higher. Energies are counted from the interstitial's lowest form, and the potential's values, with the same correction for the cell's size, are in brackets. Those values, all of the potential's other figures below and the lengths of the hops come from structures that the potential relaxed and DFT didn't. The interstitial's hops calculated in r²SCAN+rVV10 are one from form A to form C, in which 2 atoms move, but not in step, by 4.00 and 3.01 Å, with its saddle at 0.55 eV (0.62); one from form A to form C, of 2.47 Å, at 0.57 eV (0.54). The potential's own energies, on structures that it relaxed and DFT didn't, give 0.62 eV. Taken as they stand, DFT's give a path along a at 0.57 eV, which includes −0.02 eV for the cell's size, from structures that the potential relaxed and DFT didn't. That figure is at best an upper limit, and doesn't count as a value. Within one search, any second potential only recalculates the energies, with no atom moved, and its figures aren't given here.", "The remaining notes are on the crystal's structure and ground state.", "Its volume ends 6% smaller and its cell's b ends 6% shorter than in the measured structure from which it began. The calculation leaves out thermal and zero-point expansion."]}, "run_times": {"this_calculation": ["The learned potential PET-MAD, relaxations and nudged elastic bands for an interstitial's hops, then single points of the smaller cell in PET-OMat (149 atoms, at least 19 paths, minima and saddles relaxed again with 297 atoms): 5.5 h on 16 vCPUs (AMD EPYC).", "The learned potential PET-OMat, relaxations and nudged elastic bands for an interstitial's hops, then single points of the smaller cell in PET-MAD (149 atoms, at least 30 paths, minima and saddles relaxed again with 297 atoms): 4.5 h on 16 vCPUs (Intel Xeon).", "The learned potential PET-OMat, finite-difference Hessian to precondition DFT's steps, 3 runs (149 atoms): 2.8 min each on 4 vCPUs (AMD EPYC), summing to 8.3 min.", "r²SCAN+rVV10 single point, 15 runs (149 atoms, 1 k-point, charged cell): 7 to 29 s each on 16 vCPUs, summing to 2.5 min.", "Together these used 162 vCPU-hours."]}}